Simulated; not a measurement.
{"formula": "Al5O8", "space_group": "P6_3mc", "property": "a calculation that gave no result", "of": {"calculation": "the phonons' Boltzmann equation", "settings": {"functional": "r2SCAN", "temperature": 300, "grain": 100}}, "method": {"name": "the phonons' Boltzmann equation, for the crystal as relaxed in r²SCAN", "program": "dft"}, "notes": ["The remaining notes are on the crystal's structure and ground state.", "r²SCAN can give a metal moments that are too large, or that the real one lacks, and can choose the wrong order."], "caution": "The crystal's structure or ground state is in some doubt; see the notes after the results.", "structure": {"cell": {"a": 5.541, "c": 8.939}, "sites": [["Al", "2b", "1/3", "2/3", 0], ["Al", "2b", "1/3", "2/3", 0.4127], ["Al", "6c", 0.1617, 0.8383, 0.688], ["O", "2a", 0, 0, 0.087], ["O", "2b", "1/3", "2/3", 0.7978], ["O", "6c", 0.1714, 0.8286, 0.2995], ["O", "6c", 0.4876, 0.5124, 0.5585]], "relaxed_in": "r²SCAN", "starting_structure": "a calculated one from the Alexandria database"}, "ground_state": {"method": "r²SCAN", "program": "dft", "energy_above_hull_meV_per_atom": 111, "magnetic_order": "ferromagnetic", "kind_of_order_is_decided_in_this_method": false}, "notes_on_the_results": {"notes": ["The conductivity isn't settled, since in 2 of the first 2 pairs of displaced supercells the electrons settled with other magnetic moments than the crystal's at rest. The supercells have other k-points and another smearing than the ground state, which can change a metal's moments too.", "The remaining notes are on the crystal's structure and ground state.", "The magnetic order is undecided, since the lowest states are too close to rank with confidence.", "The ground state's Fermi level lies about 0.3 eV below a gap of about 5.9 eV, with 2 holes between them for every 26 atoms. The crystal's carriers and moments are those of holes in its anions' p bands. A functional without exact exchange spreads such holes too far, and so can a hybrid on the same symmetric structure. A real crystal would probably trap them, on single anions or in bonds between two, and not be a magnetic metal."]}, "run_times": {"this_calculation": ["Drawing of randomly displaced supercells: 3 s on 4 vCPUs (Intel Xeon).", "r²SCAN single point, 4 runs (spin-polarised): from 33 s (78 atoms, 3×3×3 k-mesh) to 1.8 min (130 atoms, 18 k-points) on 16 vCPUs (AMD EPYC), summing to 4.2 min.", "Together these used 67 vCPU-minutes."]}}